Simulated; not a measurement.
{"formula": "Ba2Ag2AsP", "space_group": "P-6m2", "property": "Seebeck coefficient against doping and temperature", "of": {"carriers": "electrons"}, "method": {"name": "Boltzmann equation at a constant relaxation time, on r²SCAN's bands with spin–orbit coupling and without rVV10", "program": "The DFT code and BoltzTraP2 26.3.1", "known_error": "In our tests on 18 doped crystals with gaps under 1 eV in r²SCAN, it missed 76 measured coefficients by 24 μV/K in the median, and nine in ten by under 100. Our checks add no k-points between the lines that a note describes, so a value can occasionally be off by several times what they show, above all where many bands cross near an edge, as in a supercell."}, "notes": ["The undoped values hang on the gap, and the coefficient above all on the assumption that electrons and holes have the same relaxation time. At 300 K they hold only for a perfect crystal, since a real one's defects can outnumber so few carriers.", "Each mass is that of one parabolic band with as many electrons and the same conductivity or Seebeck coefficient. Those are of the electrons alone, and count the undoped crystal's own among them.", "The values without an axis are for grains of all orientations side by side.", "While one sign of carrier conducts, the coefficient depends on how the relaxation time changes with energy, and not on its length. The second set of values has scattering in proportion to the density of states, which in doped crystals missed measurements by more, nearly always falling short, and sometimes had the wrong sign.", "Doping only moves the Fermi level in the static crystal's bands, which is crude at 10²¹ per cm³. Phonon drag and polarons are left out, and whether the crystal can be so doped or so heated isn't calculated."], "caution": "Some of these results are doubtful; see the notes after them.", "structure": {"cell": {"a": 4.548, "c": 8.881}, "sites": [["Ba", "2g", 0, 0, 0.2468], ["Ag", "1c", "1/3", "2/3", 0], ["Ag", "1f", "2/3", "1/3", 0.5], ["As", "1d", "1/3", "2/3", 0.5], ["P", "1e", "2/3", "1/3", 0]], "relaxed_in": "r²SCAN+rVV10", "starting_structure": "a calculated one from the Open Quantum Materials Database"}, "values": {"net_doping_per_cm3": [1e+18, 1e+19, 1e+20, 1e+21], "seebeck_coefficient_microvolt_per_K": {"300 K": [-560, -365, -190, -67], "600 K": [-199, -466, -286, -122], "900 K": [82, -173, -335, -164]}, "seebeck_coefficient_with_scattering_by_density_of_states_microvolt_per_K": {"300 K": [-471, -278, -117, -23], "600 K": [338, -287, -202, -60], "900 K": [271, 245, -188, -96]}, "seebeck_coefficient_by_axis_microvolt_per_K": {"a": {"300 K": [-563, -368, -194, -71], "600 K": [-183, -472, -292, -128], "900 K": [91, -166, -341, -169]}, "c": {"300 K": [-543, -347, -171, -32], "600 K": [-328, -430, -243, -61], "900 K": [-39, -249, -285, -108]}}, "conductivity_over_relaxation_time_1e18_per_ohm_m_s": {"300 K": [0.048, 0.48, 4.8, 43], "600 K": [0.093, 0.45, 4.4, 40], "900 K": [0.81, 0.8, 4.0, 36]}, "conductivity_over_relaxation_time_by_axis_1e18_per_ohm_m_s": {"a": {"300 K": [0.061, 0.6, 6.0, 58], "600 K": [0.12, 0.59, 5.8, 54], "900 K": [1.1, 1.1, 5.4, 50]}, "c": {"300 K": [0.024, 0.24, 2.2, 14], "600 K": [0.03, 0.18, 1.7, 11], "900 K": [0.18, 0.21, 1.2, 8.2]}}, "undoped_seebeck_coefficient_microvolt_per_K": {"300 K": 333, "600 K": 162, "900 K": 108}, "undoped_seebeck_coefficient_with_scattering_by_density_of_states_microvolt_per_K": {"300 K": 716, "600 K": 381, "900 K": 269}, "undoped_seebeck_coefficient_by_axis_microvolt_per_K": {"a": {"300 K": 370, "600 K": 178, "900 K": 118}, "c": {"300 K": 10, "600 K": -1, "900 K": -11}}, "undoped_conductivity_over_relaxation_time_1e18_per_ohm_m_s": {"300 K": 0.00038, "600 K": 0.099, "900 K": 0.84}, "undoped_conductivity_over_relaxation_time_by_axis_1e18_per_ohm_m_s": {"a": {"300 K": 0.00051, "600 K": 0.14, "900 K": 1.2}, "c": {"300 K": 0.00012, "600 K": 0.026, "900 K": 0.18}}, "undoped_carriers_of_each_sign_per_cm3": {"300 K": 2200000000000000.0, "600 K": 6.3e+17, "900 K": 6e+18}, "fermi_level_above_the_conduction_band_bottom_eV": {"300 K": [-0.09, -0.03, 0.04, 0.18], "600 K": [-0.25, -0.14, -0.01, 0.16], "900 K": [-0.31, -0.26, -0.09, 0.13]}, "conductivity_mass_in_electron_masses": {"300 K": [0.58, 0.58, 0.59, 0.65], "600 K": [0.63, 0.63, 0.64, 0.71], "900 K": [0.71, 0.71, 0.71, 0.79]}, "seebeck_mass_in_electron_masses": {"300 K": [1.7, 1.7, 1.9, 2.3], "600 K": [2.1, 2.1, 2.1, 2.3], "900 K": [2.2, 2.2, 2.2, 2.3]}, "highest_power_factor_over_relaxation_time_1e10_W_per_m_K2_s": {"300 K": 21, "600 K": 60, "900 K": 96}, "doping_at_that_power_factor_per_cm3": {"300 K": 4e+20, "600 K": 8e+20, "900 K": 1e+21}, "seebeck_coefficient_at_that_power_factor_microvolt_per_K": {"300 K": -107, "600 K": -136, "900 K": -164}, "gap_of_these_bands_eV": 0.44}, "ground_state": {"method": "r²SCAN+rVV10", "program": "dft", "energy_above_hull_meV_per_atom": 4, "magnetic_order": "none"}, "notes_on_the_results": {"notes": ["The undoped crystal's own electrons and holes change the coefficient by 10 μV/K or more up to 10¹⁹ per cm³ at 600 K and up to 10¹⁹ at 900 K, and the second set's often at heavier doping and lower temperature too. Those values, of which some even have their sign reversed, hang on the gap, and on giving electrons and holes the same relaxation time. r²SCAN usually makes a gap too narrow. HSE06 gives these bands a gap of 0.74 eV.", "The bands have a gap of 0.44 eV, against a gap of 0.48 eV without spin–orbit coupling.", "Within 0.3 eV of their bottom, the conduction bands have minima at M (3 valleys), at M (3 valleys, 0.05 eV higher) and at Γ (one valley, 0.14 eV higher). Valleys with a barrier of under 15 meV between them count as one. Where two bands cross, the interpolation can make the crossing look like a valley.", "The sums count the calculated bands' states within 1.2 eV of the band edges, with BoltzTraP2's limit on the Fermi function's argument (fd._FD_XMAX) set to 60. For the second set, our script finds the mean squared velocity at each energy in bins of 0.005 meV, on up to eight randomly shifted k-meshes.", "BoltzTraP2 interpolated the bands from 232 k-points that symmetry leaves distinct, and misses further points near the edges by about 2 meV. The crystal's lattice planes lie up to 8.9 Å apart, so each k-point near a band edge was put on a line of 20 across the zone, at right angles to those planes. As a check, the sums were repeated with lines of half as many, and with a Fourier series that is smoother from one line to the next, each time with other random shifts. That changes the given tables of Seebeck coefficients and conductivities by 3% or less, with a coefficient's size taken as at least 86 μV/K and at most 500.", "The highest power factor is sought among the dopings of 10¹⁷ to 10²¹ per cm³ that give the coefficient the carriers' own sign, and leave the Fermi level within 0.5 eV of the gap. At 900 K it is still rising at one of those limits.", "The remaining notes are on the crystal's structure and ground state.", "In r²SCAN+rVV10, a gap as narrow as this crystal's is often half the real one, or less."]}, "run_times": {"this_property": ["r²SCAN single point, 2 runs (6 atoms): 5 s (75 k-points) and 9 s (320 k-points) on 4 vCPUs (AMD EPYC).", "r²SCAN single point with band energies, 2 runs (6 atoms, 196 k-points): 13 s (bands at 8 k-points) and 26 s (bands at 76 k-points) on 4 vCPUs (AMD EPYC).", "r²SCAN+SOC single point with band energies, 3 runs (6 atoms, 196 k-points): from 9 s (bands at 30 k-points) to 17 s (bands at 69 k-points) on 16 vCPUs (AMD EPYC), summing to 36 s.", "r²SCAN+SOC single point with band energies (6 atoms, 196 k-points, bands at 9 k-points): 24 s on 4 vCPUs (AMD EPYC).", "r²SCAN+SOC single point with band energies (6 atoms, 196 k-points, bands at 144 k-points): 3.8 min on 4 vCPUs (Intel Xeon).", "BoltzTraP2, band interpolation and Boltzmann transport, 3 runs (6 atoms, 14 bands): from 24 s to 45 s (both of those: 232 irreducible k-points) on 4 vCPUs (AMD EPYC), summing to 1.8 min.", "BoltzTraP2, band interpolation and search for valleys (6 atoms, 14 bands, 94 irreducible k-points): 21 s on 4 vCPUs (AMD EPYC).", "Together these used 38 vCPU-minutes."]}}